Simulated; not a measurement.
{"material": "amorphous Ca₀.₈Si₀.₂O₁.₂ on Si", "family": "amorphous insulators on silicon, germanium and other cubic channels", "design": {"channel": "Si", "host": "Ca", "guest": "Si", "share": 0.2, "nitrogen": 0}, "what": "one periodic stack of amorphous Ca₀.₈Si₀.₂O₁.₂ and Si(001), with two interfaces", "formula": "Ca44O82Si99", "method": "A stack is periodic, with two abrupt interfaces on Si(001), and has no native oxide, interlayer, hydrogen or fixed charge. The insulator has just enough extra anions to take the electrons of the faces' cut bonds. The insulator was melted and quenched between the faces by the learned potential PET-MAD, with every mass set to 25 u, under restraints that keep the channel whole, its back bonds free of anions, the anions apart and the film unpolarised. Then r²SCAN relaxed it for up to about eight steps at one k-point, with the channel's inner planes held, and lined up the two sides by the potentials at their atoms. The insulator's edges are medians over 6 cells of the glass alone, which PET-MAD quenched and r²SCAN relaxed. They are from PBE0 with 1/ε∞ of exact exchange, in one snapshot of PET-MAD's zero-point and 300 K vibrations. The channel's edges are HSE06's at r²SCAN's lattice, with the valence edge raised as spin–orbit coupling raises r²SCAN's. The code is our DFT code, but for the channel's lattice and spin–orbit shift and the glass's ε∞, which are VASP's.", "check_against_measurements": {"summary": "This method failed its check, against internal photoemission from one group on 12 channels and photoemission from seven groups on silicon. Between channels, a change in the insulator's conduction edge over the channel's valence edge was 0.68 eV off (root mean square), where 0.5 was allowed and predicting no change gives 0.70. A change of insulator was 0.69 eV off for electrons, against 0.64, and 0.87 for holes, against 0.92. Without silica, both were about twice as far off as predicting no change. Against internal photoemission, the conduction edges of insulators other than silica lay 0.5 eV too low on silicon, on average, and 0.5 eV too high on germanium. Barriers for holes were 0.7 eV too high on average, and Al₂O₃'s and HfO₂'s on silicon 0.9 to 2.3 eV too high. Nine of the alloy channels weren't compared, SiGe among them. The channel's gap, which the barrier for electrons subtracts, is unchecked, as are the density, the permittivity and the bonds.", "properties": {}}, "caveats": ["The potential feels no long-range field, and it sets where the ions near the interface end up, and so the interface's dipole. Melting eight pairs again in r²SCAN moved their mean barriers by up to 0.7 eV, and the standard errors leave that out.", "A stack has a gap if r²SCAN gives it over 0.3 eV at its one k-point. The others are averaged in, and the mean is unsound if they are the majority.", "By our own rule, a cell is partly crystallised if its cations' strongest Bragg peak is over half a perfect crystal's. Glassy ones have 0.15 to 0.4 of it, and some lie between.", "The hybrid's gaps of these glasses can miss those of real films by about 2 eV either way. Silica's is 9.9 eV against a measured 8.9 (Afanas'ev and Stesmans, 2000)."], "this_stack": {"electron_barrier_ev": 2.139, "hole_barrier_ev": 2.66, "r2scan_gap_at_one_k_point_ev": 1.161}, "mean_of_all_stacks": {"electron_barrier_ev": 1.657, "hole_barrier_ev": 3.139, "percent_with_a_gap": 90.0}, "partly_crystallised": false, "strongest_bragg_peak_of_the_cations": 0.184, "mean_atom_of_the_channel_faces": {"bonds_to_insulator_anions": 2.0, "bonds_to_insulator_cations": 0.0, "bonds_along_the_face": 0.0, "share_with_under_four_bonds": 0.0}, "largest_force_left_ev_angstrom": 0.115, "quench_ps": 13.8, "structure_from_learned_potential": {"lattice_angstrom": [[10.88, 0.0, 0.0], [0.0, 10.88, 0.0], [0.0, 0.0, 34.777]], "sites_fractional": [["Si", 0.03, 0.0275, 0.3959], ["Si", 0.247, 0.2287, 0.3931], ["Si", 0.0225, 0.5115, 0.3878], ["Si", 0.2342, 0.726, 0.3893], ["Si", 0.5322, 0.0263, 0.3941], ["Si", 0.7316, 0.2393, 0.3898], ["Si", 0.5195, 0.5235, 0.392], ["Si", 0.7415, 0.7162, 0.3926], ["Si", 0.136, 0.3687, 0.353], ["Si", 0.3844, 0.1217, 0.3532], ["Si", 0.1245, 0.8771, 0.3534], ["Si", 0.3808, 0.6264, 0.3514], ["Si", 0.6207, 0.377, 0.3522], ["Si", 0.8826, 0.1281, 0.3552], ["Si", 0.6354, 0.874, 0.3564], ["Si", 0.8736, 0.6145, 0.3499], ["Si", 0.002, 0.2515, 0.3138], ["Si", 0.2524, 0.9995, 0.3139], ["Si", 0.998, 0.7517, 0.3134], ["Si", 0.254, 0.4993, 0.3131], ["Si", 0.4979, 0.2515, 0.3128], ["Si", 0.7559, 0.0005, 0.3151], ["Si", 0.505, 0.7571, 0.3141], ["Si", 0.7473, 0.495, 0.3117], ["Si", 0.125, 0.125, 0.2737], ["Si", 0.375, 0.375, 0.2737], ["Si", 0.125, 0.625, 0.2737], ["Si", 0.375, 0.875, 0.2737], ["Si", 0.625, 0.125, 0.2737], ["Si", 0.875, 0.375, 0.2737], ["Si", 0.625, 0.625, 0.2737], ["Si", 0.875, 0.875, 0.2737], ["Si", 0.0, 0.0, 0.2346], ["Si", 0.25, 0.25, 0.2346], ["Si", 0.0, 0.5, 0.2346], ["Si", 0.25, 0.75, 0.2346], ["Si", 0.5, 0.0, 0.2346], ["Si", 0.75, 0.25, 0.2346], ["Si", 0.5, 0.5, 0.2346], ["Si", 0.75, 0.75, 0.2346], ["Si", 0.125, 0.375, 0.1955], ["Si", 0.375, 0.125, 0.1955], ["Si", 0.125, 0.875, 0.1955], ["Si", 0.375, 0.625, 0.1955], ["Si", 0.625, 0.375, 0.1955], ["Si", 0.875, 0.125, 0.1955], ["Si", 0.625, 0.875, 0.1955], ["Si", 0.875, 0.625, 0.1955], ["Si", 0.0, 0.25, 0.1564], ["Si", 0.25, 0.0, 0.1564], ["Si", 0.0, 0.75, 0.1564], ["Si", 0.25, 0.5, 0.1564], ["Si", 0.5, 0.25, 0.1564], ["Si", 0.75, 0.0, 0.1564], ["Si", 0.5, 0.75, 0.1564], ["Si", 0.75, 0.5, 0.1564], ["Si", 0.125, 0.125, 0.1173], ["Si", 0.375, 0.375, 0.1173], ["Si", 0.125, 0.625, 0.1173], ["Si", 0.375, 0.875, 0.1173], ["Si", 0.625, 0.125, 0.1173], ["Si", 0.875, 0.375, 0.1173], ["Si", 0.625, 0.625, 0.1173], ["Si", 0.875, 0.875, 0.1173], ["Si", 0.0004, 0.998, 0.0773], ["Si", 0.2587, 0.2469, 0.0781], ["Si", 0.9998, 0.5003, 0.0778], ["Si", 0.2473, 0.7555, 0.0785], ["Si", 0.5066, 0.9935, 0.0764], ["Si", 0.7513, 0.2514, 0.0785], ["Si", 0.5017, 0.4957, 0.0783], ["Si", 0.755, 0.7501, 0.0757], ["Si", 0.1387, 0.3828, 0.0415], ["Si", 0.3836, 0.1198, 0.0373], ["Si", 0.1228, 0.8731, 0.0361], ["Si", 0.3792, 0.6317, 0.0428], ["Si", 0.6274, 0.3704, 0.0378], ["Si", 0.8804, 0.1327, 0.0397], ["Si", 0.6401, 0.8802, 0.0338], ["Si", 0.8823, 0.6239, 0.0353], ["Si", 0.0292, 0.2436, 0.0046], ["Si", 0.2337, 0.0179, 0.9991], ["Si", 0.025, 0.7284, 0.9934], ["Si", 0.2419, 0.5316, 0.0024], ["Si", 0.5295, 0.2223, 0.9973], ["Si", 0.7545, 0.0327, 0.9948], ["Si", 0.5219, 0.7267, 0.0027], ["Si", 0.7337, 0.5139, 0.9988], ["O", 0.9838, 0.6981, 0.7492], ["Si", 0.5647, 0.7223, 0.6442], ["O", 0.7079, 0.1522, 0.5082], ["Ca", 0.2285, 0.319, 0.7419], ["Ca", 0.1951, 0.1234, 0.5748], ["O", 0.4527, 0.7524, 0.9616], ["O", 0.5605, 0.4783, 0.7396], ["O", 0.9765, 0.2401, 0.4647], ["O", 0.3885, 0.7591, 0.8887], ["O", 0.47, 0.2774, 0.9586], ["Si", 0.0987, 0.2326, 0.8688], ["Ca", 0.5131, 0.1214, 0.485], ["O", 0.8311, 0.7449, 0.4278], ["O", 0.1855, 0.5999, 0.5627], ["Ca", 0.2842, 0.4121, 0.5547], ["Ca", 0.8014, 0.1989, 0.6396], ["Ca", 0.9022, 0.1215, 0.7329], ["O", 0.3862, 0.8157, 0.5136], ["Ca", 0.0771, 0.4991, 0.5088], ["O", 0.6288, 0.7684, 0.6843], ["O", 0.7055, 0.9811, 0.8326], ["O", 0.3173, 0.061, 0.5123], ["O", 0.6209, 0.4704, 0.8135], ["O", 0.9843, 0.9753, 0.4367], ["Ca", 0.3993, 0.5246, 0.6984], ["Ca", 0.7265, 0.0039, 0.899], ["Ca", 0.7978, 0.9685, 0.4826], ["O", 0.229, 0.0513, 0.6395], ["O", 0.1311, 0.8115, 0.7976], ["O", 0.0023, 0.6876, 0.4959], ["Ca", 0.357, 0.2913, 0.8453], ["Ca", 0.4212, 0.994, 0.6215], ["Si", 0.3714, 0.9429, 0.5364], ["O", 0.9749, 0.4622, 0.4299], ["Ca", 0.0331, 0.7725, 0.4412], ["Ca", 0.0394, 0.8026, 0.8579], ["O", 0.6398, 0.1274, 0.9839], ["Ca", 0.3442, 0.9872, 0.8931], ["O", 0.8646, 0.5939, 0.6531], ["O", 0.2746, 0.9199, 0.5716], ["O", 0.205, 0.5172, 0.7232], ["Ca", 0.9177, 0.229, 0.531], ["Si", 0.025, 0.5092, 0.8551], ["O", 0.4722, 0.2954, 0.7838], ["Ca", 0.1415, 0.7752, 0.534], ["O", 0.2203, 0.2051, 0.8955], ["O", 0.4307, 0.7859, 0.636], ["Ca", 0.8944, 0.3552, 0.9163], ["O", 0.1191, 0.6241, 0.3985], ["O", 0.0098, 0.3073, 0.9636], ["O", 0.1168, 0.2887, 0.5381], ["O", 0.6008, 0.0975, 0.6378], ["O", 0.8332, 0.8362, 0.8769], ["O", 0.5529, 0.9174, 0.9138], ["O", 0.3387, 0.2737, 0.6], ["Ca", 0.0381, 0.614, 0.6922], ["O", 0.8683, 0.0295, 0.6762], ["Si", 0.9316, 0.9703, 0.5616], ["O", 0.6348, 0.1347, 0.4066], ["Ca", 0.2675, 0.6001, 0.9096], ["Ca", 0.6575, 0.3759, 0.5216], ["O", 0.3084, 0.4805, 0.9638], ["Ca", 0.5729, 0.2686, 0.7192], ["O", 0.7778, 0.3211, 0.4265], ["Ca", 0.2599, 0.2793, 0.9522], ["O", 0.2674, 0.7761, 0.431], ["O", 0.5489, 0.5684, 0.6479], ["O", 0.9727, 0.1734, 0.8863], ["Ca", 0.1417, 0.1335, 0.4806], ["O", 0.3913, 0.08, 0.8342], ["Ca", 0.7089, 0.5401, 0.6917], ["O", 0.9002, 0.0986, 0.5857], ["O", 0.3868, 0.5224, 0.795], ["O", 0.0987, 0.2012, 0.71], ["O", 0.8953, 0.8348, 0.8057], ["O", 0.6588, 0.8137, 0.4848], ["Si", 0.506, 0.7781, 0.9172], ["O", 0.0815, 0.7831, 0.662], ["Ca", 0.2347, 0.2425, 0.6571], ["O", 0.1301, 0.1328, 0.9917], ["O", 0.5036, 0.9848, 0.5554], ["Si", 0.5102, 0.4434, 0.7828], ["Ca", 0.0489, 0.0178, 0.9282], ["Ca", 0.2168, 0.7693, 0.6153], ["Ca", 0.4723, 0.7885, 0.4567], ["Ca", 0.7938, 0.6474, 0.4887], ["O", 0.7968, 0.9184, 0.5484], ["O", 0.9733, 0.7704, 0.9523], ["O", 0.0138, 0.9552, 0.749], ["O", 0.4786, 0.9847, 0.4347], ["O", 0.4474, 0.4767, 0.4305], ["O", 0.6025, 0.6668, 0.9085], ["Ca", 0.6742, 0.9764, 0.6892], ["Ca", 0.7282, 0.5327, 0.6011], ["O", 0.7633, 0.474, 0.9544], ["O", 0.1212, 0.6165, 0.8661], ["O", 0.853, 0.4229, 0.4931], ["O", 0.1389, 0.6291, 0.9848], ["O", 0.6939, 0.3149, 0.5843], ["Ca", 0.5204, 0.4738, 0.9376], ["Ca", 0.1767, 0.605, 0.7818], ["O", 0.4713, 0.3255, 0.49], ["O", 0.6993, 0.3407, 0.6745], ["O", 0.3865, 0.3202, 0.6924], ["O", 0.4075, 0.4664, 0.885], ["Ca", 0.6773, 0.0909, 0.5697], ["Ca", 0.8834, 0.7908, 0.6341], ["Ca", 0.0825, 0.9855, 0.6812], ["O", 0.2686, 0.4597, 0.4853], ["O", 0.0736, 0.3843, 0.8771], ["Ca", 0.8022, 0.5672, 0.8086], ["O", 0.1443, 0.2195, 0.8245], ["O", 0.0092, 0.0207, 0.5236], ["O", 0.2603, 0.9871, 0.9548], ["Ca", 0.8092, 0.6741, 0.9186], ["O", 0.8878, 0.5343, 0.8739], ["O", 0.1458, 0.1237, 0.4077], ["Ca", 0.5678, 0.0922, 0.7981], ["Ca", 0.6137, 0.7832, 0.5465], ["Si", 0.3715, 0.389, 0.4617], ["O", 0.6855, 0.7296, 0.8242], ["Si", 0.8956, 0.3555, 0.4535], ["Ca", 0.507, 0.6151, 0.8473], ["Si", 0.0049, 0.8265, 0.7714], ["O", 0.8301, 0.0097, 0.9556], ["O", 0.3047, 0.2772, 0.4346], ["O", 0.6215, 0.6275, 0.4079], ["O", 0.1469, 0.9566, 0.8741], ["Ca", 0.5315, 0.3042, 0.6294], ["Si", 0.7699, 0.8475, 0.8332], ["O", 0.6742, 0.1013, 0.7417], ["O", 0.6811, 0.5773, 0.5396], ["Ca", 0.2014, 0.0178, 0.8142], ["O", 0.0098, 0.5006, 0.8093], ["O", 0.009, 0.8645, 0.5838], ["O", 0.6194, 0.6146, 0.9912], ["O", 0.6663, 0.7459, 0.6101]]}, "structure_after_r2scan": {"lattice_angstrom": [[10.88, 0.0, 0.0], [0.0, 10.88, 0.0], [0.0, 0.0, 34.777]], "sites_fractional": [["Si", 0.0252, 0.0263, 0.3951], ["Si", 0.2442, 0.2234, 0.3915], ["Si", 0.0151, 0.5093, 0.3884], ["Si", 0.2228, 0.7255, 0.39], ["Si", 0.5272, 0.0205, 0.3928], ["Si", 0.7216, 0.2372, 0.3876], ["Si", 0.5141, 0.5212, 0.3927], ["Si", 0.736, 0.7159, 0.3936], ["Si", 0.1331, 0.3688, 0.3536], ["Si", 0.38, 0.1164, 0.352], ["Si", 0.1192, 0.8755, 0.353], ["Si", 0.3746, 0.6264, 0.3529], ["Si", 0.6128, 0.3765, 0.3509], ["Si", 0.8788, 0.1287, 0.355], ["Si", 0.6328, 0.8709, 0.3559], ["Si", 0.8686, 0.6141, 0.3507], ["Si", 0.0009, 0.2509, 0.3137], ["Si", 0.2487, 0.996, 0.3131], ["Si", 0.9947, 0.7488, 0.3133], ["Si", 0.2521, 0.4985, 0.3134], ["Si", 0.4939, 0.2481, 0.312], ["Si", 0.7539, 0.9992, 0.3148], ["Si", 0.5018, 0.7537, 0.3143], ["Si", 0.7449, 0.494, 0.3117], ["Si", 0.125, 0.125, 0.2737], ["Si", 0.375, 0.375, 0.2737], ["Si", 0.125, 0.625, 0.2737], ["Si", 0.375, 0.875, 0.2737], ["Si", 0.625, 0.125, 0.2737], ["Si", 0.875, 0.375, 0.2737], ["Si", 0.625, 0.625, 0.2737], ["Si", 0.875, 0.875, 0.2737], ["Si", 0.0, 0.0, 0.2346], ["Si", 0.25, 0.25, 0.2346], ["Si", 0.0, 0.5, 0.2346], ["Si", 0.25, 0.75, 0.2346], ["Si", 0.5, 0.0, 0.2346], ["Si", 0.75, 0.25, 0.2346], ["Si", 0.5, 0.5, 0.2346], ["Si", 0.75, 0.75, 0.2346], ["Si", 0.125, 0.375, 0.1955], ["Si", 0.375, 0.125, 0.1955], ["Si", 0.125, 0.875, 0.1955], ["Si", 0.375, 0.625, 0.1955], ["Si", 0.625, 0.375, 0.1955], ["Si", 0.875, 0.125, 0.1955], ["Si", 0.625, 0.875, 0.1955], ["Si", 0.875, 0.625, 0.1955], ["Si", 0.0, 0.25, 0.1564], ["Si", 0.25, 0.0, 0.1564], ["Si", 0.0, 0.75, 0.1564], ["Si", 0.25, 0.5, 0.1564], ["Si", 0.5, 0.25, 0.1564], ["Si", 0.75, 0.0, 0.1564], ["Si", 0.5, 0.75, 0.1564], ["Si", 0.75, 0.5, 0.1564], ["Si", 0.125, 0.125, 0.1173], ["Si", 0.375, 0.375, 0.1173], ["Si", 0.125, 0.625, 0.1173], ["Si", 0.375, 0.875, 0.1173], ["Si", 0.625, 0.125, 0.1173], ["Si", 0.875, 0.375, 0.1173], ["Si", 0.625, 0.625, 0.1173], ["Si", 0.875, 0.875, 0.1173], ["Si", 0.0026, 0.9951, 0.0772], ["Si", 0.2552, 0.2497, 0.0776], ["Si", 0.9976, 0.5022, 0.0778], ["Si", 0.245, 0.7557, 0.0779], ["Si", 0.5043, 0.9967, 0.0769], ["Si", 0.7495, 0.2524, 0.0792], ["Si", 0.5006, 0.4952, 0.0786], ["Si", 0.7542, 0.7503, 0.0762], ["Si", 0.1305, 0.3824, 0.0405], ["Si", 0.3814, 0.1233, 0.0373], ["Si", 0.122, 0.8712, 0.0333], ["Si", 0.3734, 0.6262, 0.0433], ["Si", 0.6254, 0.3705, 0.038], ["Si", 0.8776, 0.13, 0.0422], ["Si", 0.6366, 0.8806, 0.0356], ["Si", 0.8796, 0.6255, 0.035], ["Si", 0.0169, 0.2414, 0.005], ["Si", 0.2315, 0.0248, 0.9985], ["Si", 0.0216, 0.7233, 0.9909], ["Si", 0.2373, 0.526, 0.0016], ["Si", 0.5318, 0.2222, 0.9972], ["Si", 0.7536, 0.0301, 0.9976], ["Si", 0.5147, 0.7296, 0.0055], ["Si", 0.726, 0.5183, 0.9998], ["O", 0.9041, 0.7201, 0.7569], ["Si", 0.5084, 0.7322, 0.6466], ["O", 0.6781, 0.1483, 0.5088], ["Ca", 0.1359, 0.3357, 0.7473], ["Ca", 0.1185, 0.1036, 0.5792], ["O", 0.438, 0.7621, 0.9664], ["O", 0.504, 0.4841, 0.7387], ["O", 0.9487, 0.2351, 0.4632], ["O", 0.3555, 0.7534, 0.8942], ["O", 0.4801, 0.2759, 0.957], ["Si", 0.0773, 0.2642, 0.867], ["Ca", 0.48, 0.118, 0.4839], ["O", 0.8183, 0.7491, 0.4304], ["O", 0.1514, 0.5432, 0.5554], ["Ca", 0.2525, 0.3683, 0.5496], ["Ca", 0.7506, 0.2066, 0.6417], ["Ca", 0.824, 0.1312, 0.7367], ["O", 0.358, 0.8005, 0.5189], ["Ca", 0.0543, 0.483, 0.5026], ["O", 0.5904, 0.7746, 0.6842], ["O", 0.6792, 0.0108, 0.8409], ["O", 0.2883, 0.0381, 0.5037], ["O", 0.6052, 0.5115, 0.8077], ["O", 0.9827, 0.9749, 0.4365], ["Ca", 0.3341, 0.5219, 0.702], ["Ca", 0.6877, 0.0242, 0.909], ["Ca", 0.766, 0.9618, 0.4841], ["O", 0.1651, 0.0374, 0.6447], ["O", 0.0918, 0.8304, 0.7952], ["O", 0.9867, 0.6818, 0.4984], ["Ca", 0.3357, 0.3041, 0.8439], ["Ca", 0.3747, 0.0226, 0.617], ["Si", 0.3344, 0.9381, 0.5353], ["O", 0.9609, 0.4583, 0.4299], ["Ca", 0.0232, 0.7723, 0.4447], ["Ca", 0.0018, 0.8119, 0.8721], ["O", 0.6387, 0.1225, 0.9838], ["Ca", 0.3179, 0.9782, 0.8914], ["O", 0.8122, 0.5981, 0.6571], ["O", 0.2335, 0.9273, 0.5704], ["O", 0.1462, 0.5382, 0.7295], ["Ca", 0.8824, 0.2207, 0.5278], ["Si", 0.0035, 0.5342, 0.8532], ["O", 0.4703, 0.3097, 0.7913], ["Ca", 0.1296, 0.7343, 0.5409], ["O", 0.1913, 0.2266, 0.8952], ["O", 0.3862, 0.8183, 0.6406], ["Ca", 0.8834, 0.3788, 0.917], ["O", 0.1086, 0.6235, 0.4002], ["O", 0.9758, 0.2814, 0.9625], ["O", 0.0874, 0.2532, 0.535], ["O", 0.5557, 0.1051, 0.6362], ["O", 0.7919, 0.857, 0.8862], ["O", 0.5197, 0.9189, 0.9138], ["O", 0.2953, 0.2391, 0.6042], ["Ca", 0.975, 0.6323, 0.7007], ["O", 0.8029, 0.0405, 0.6793], ["Si", 0.8893, 0.966, 0.5642], ["O", 0.629, 0.1298, 0.4043], ["Ca", 0.2409, 0.5786, 0.907], ["Ca", 0.6301, 0.378, 0.5214], ["O", 0.3015, 0.469, 0.9633], ["Ca", 0.5084, 0.275, 0.7226], ["O", 0.7569, 0.3248, 0.4241], ["Ca", 0.2742, 0.2601, 0.9519], ["O", 0.253, 0.7771, 0.4319], ["O", 0.4757, 0.5832, 0.6534], ["O", 0.9483, 0.2076, 0.8818], ["Ca", 0.1035, 0.1107, 0.4804], ["O", 0.3525, 0.0837, 0.8342], ["Ca", 0.6458, 0.5493, 0.6929], ["O", 0.8685, 0.1013, 0.5867], ["O", 0.3594, 0.5289, 0.8002], ["O", 0.024, 0.2146, 0.7104], ["O", 0.8663, 0.8519, 0.8179], ["O", 0.6335, 0.807, 0.487], ["Si", 0.4768, 0.7795, 0.9207], ["O", 0.011, 0.8018, 0.6703], ["Ca", 0.1807, 0.2336, 0.6617], ["O", 0.1238, 0.1364, 0.9934], ["O", 0.4635, 0.9911, 0.554], ["Si", 0.4856, 0.4601, 0.7847], ["Ca", 0.0278, 0.0721, 0.928], ["Ca", 0.1602, 0.8387, 0.6293], ["Ca", 0.4465, 0.7885, 0.4592], ["Ca", 0.775, 0.6465, 0.4911], ["O", 0.7527, 0.9121, 0.5554], ["O", 0.9684, 0.7543, 0.9488], ["O", 0.9444, 0.9739, 0.755], ["O", 0.4755, 0.9783, 0.4338], ["O", 0.4464, 0.4745, 0.4324], ["O", 0.5746, 0.67, 0.9112], ["Ca", 0.6093, 0.9824, 0.6895], ["Ca", 0.687, 0.5347, 0.6023], ["O", 0.7517, 0.4818, 0.9548], ["O", 0.1102, 0.6372, 0.8588], ["O", 0.8277, 0.42, 0.4915], ["O", 0.1352, 0.6226, 0.983], ["O", 0.6487, 0.3186, 0.5854], ["Ca", 0.5082, 0.4772, 0.9384], ["Ca", 0.1572, 0.6275, 0.7886], ["O", 0.4447, 0.3235, 0.4931], ["O", 0.6335, 0.3453, 0.6751], ["O", 0.3095, 0.3179, 0.7026], ["O", 0.3964, 0.4629, 0.8852], ["Ca", 0.6387, 0.0908, 0.5698], ["Ca", 0.8218, 0.7954, 0.6382], ["Ca", 0.0071, 0.0001, 0.6896], ["O", 0.2423, 0.4456, 0.4787], ["O", 0.0606, 0.4156, 0.8776], ["Ca", 0.7829, 0.6185, 0.8058], ["O", 0.123, 0.2492, 0.8226], ["O", 0.9547, 0.0095, 0.5233], ["O", 0.2652, 0.0208, 0.9533], ["Ca", 0.7796, 0.6872, 0.9242], ["O", 0.8764, 0.5717, 0.8754], ["O", 0.1389, 0.1246, 0.4069], ["Ca", 0.5339, 0.0986, 0.8028], ["Ca", 0.5742, 0.7773, 0.5475], ["Si", 0.3587, 0.3838, 0.4598], ["O", 0.6476, 0.7621, 0.8296], ["Si", 0.8731, 0.354, 0.4519], ["Ca", 0.4882, 0.6271, 0.8495], ["Si", 0.9526, 0.845, 0.7776], ["O", 0.8266, 0.0046, 0.958], ["O", 0.3165, 0.2679, 0.4307], ["O", 0.6184, 0.6234, 0.4076], ["O", 0.1131, 0.972, 0.8771], ["Ca", 0.488, 0.3051, 0.628], ["Si", 0.7353, 0.8732, 0.8425], ["O", 0.6126, 0.1054, 0.7427], ["O", 0.6579, 0.5758, 0.5408], ["Ca", 0.1568, 0.0319, 0.8175], ["O", 0.9809, 0.5119, 0.8084], ["O", 0.9748, 0.8717, 0.5887], ["O", 0.6143, 0.6219, 0.9915], ["O", 0.608, 0.7364, 0.611]]}, "definitions": "The barrier for holes is the channel's valence edge less the insulator's, and that for electrons is the insulator's conduction edge less the channel's. By our own rule, the glass's valence edge passes over one filled level for every 20 anions, which in oxides usually puts it 0.2 to 0.7 eV under the highest, and with nitrogen can put it further. Its conduction edge passes over up to as many empty levels that are spread over fewer than ten atoms.", "run_times": ["r²SCAN and HSE06 on the channel's crystal in our DFT code (8 atoms): 26 s on 16 vCPUs (Intel Xeon).", "melt, quench and vibrations of the glass with PET-MAD, 6 runs (110 atoms): 2,308 to 2,383 s each on 4 vCPUs (AMD EPYC).", "r²SCAN relaxation of the glass in our DFT code, 6 runs (110 atoms): 135 to 1,179 s each on 16 vCPUs (AMD EPYC, Intel Xeon).", "levels of the glass in our DFT code, once with HSE06 and twice with dielectric-dependent PBE0, 6 runs (110 atoms): 240 to 661 s each on 16 vCPUs (AMD EPYC).", "melt and quench of the insulator on the channel with PET-MAD, 10 runs (225 atoms): 544 to 1,402 s each on 16 vCPUs (AMD EPYC, Intel Xeon).", "r²SCAN relaxation of the stack in our DFT code, 10 runs (225 atoms): 125 to 581 s each on 16 vCPUs (AMD EPYC, Intel Xeon)."]}